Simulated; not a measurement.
{"formula": "Mg3PdGa3Si2", "space_group": "P-62m", "property": "electric field gradients and quadrupole couplings", "method": {"name": "r²SCAN", "program": "our DFT code", "known_error": "In our tests on 74 crystals, 83 quadrupole couplings of various elements lay typically 10% from the measured ones, and within 25% four times in five, though small ones can be far off."}, "notes": ["The gradients are for atoms at rest. Vzz is the tensor's principal value of largest size. A coupling is the size of eQVzz/h, for the isotope's tabulated quadrupole moment Q (Stone, IAEA, INDC(NDS)-0833, 2021).", "The gradient at Pd is what is left of large parts that cancel. In our repeats of gradients over 0.3 × 10²¹ V/m² that passed our other checks, our DFT code's and VASP's sizes differed by over a quarter at 3 of 36 sites of Pd and 12 of 55 of Pt."], "caution": "Some of these results are doubtful; see the notes after them.", "values": {"sites": {"Mg": {"Vzz_1e21_V_per_m2": -0.45, "asymmetry": 0.31, "isotope": "25Mg", "quadrupole_coupling_size_MHz": 2.17, "highest_NQR_line_MHz": 0.64}, "Pd": {"Vzz_1e21_V_per_m2": 4.98, "asymmetry": 0.0, "isotope": "105Pd", "quadrupole_coupling_size_MHz": 79.4, "highest_NQR_line_MHz": 23.8}, "Ga": {"Vzz_1e21_V_per_m2": -2.36, "asymmetry": 0.67, "Vzz_axis": "along c", "isotope": "69Ga", "quadrupole_coupling_size_MHz": 9.76, "highest_NQR_line_MHz": 5.23}, "Si": {"Vzz_1e21_V_per_m2": -1.98, "asymmetry": 0.0}}}, "structure": {"cell": {"a": 6.675, "c": 3.982}, "sites": [["Mg", "3f", 0.4056, 0, 0], ["Pd", "1a", 0, 0, 0], ["Ga", "3g", 0.7462, 0, 0.5], ["Si", "2d", "1/3", "2/3", 0.5]], "relaxed_in": "r²SCAN", "starting_structure": "a calculated one from the Alexandria database"}, "ground_state": {"method": "r²SCAN", "program": "our DFT code", "energy_above_hull_meV_per_atom": 32, "magnetic_order": "none"}, "notes_on_the_results": {"notes": ["At Ga, a coarser mesh of k-points changes the gradient by 8%.", "By Löwdin's projections, Ga's p orbital along the axis of Vzz holds 1.01 electrons, and the two across it 0.78 each on average. These counts move charge from anions to cations, so they compare only between sites with like neighbours, and to about 0.03 electron. In our tests such counts followed large changes of a gradient, but not always those of about 10%.", "At Mg, Pd and Si, a coarser mesh of k-points may change the gradient by up to a quarter, or by 0.04 × 10²¹ V/m² where it is small."]}, "run_times": {"this_property": ["Our DFT code, r²SCAN single point with electric field gradients (9 atoms, 3,024 k-points): 14 s on 16 vCPUs (AMD EPYC).", "Our DFT code, r²SCAN single point with electric field gradients (9 atoms, 1,600 k-points): 33 s on 4 vCPUs (AMD EPYC).", "Our DFT code, r²SCAN single point (9 atoms, 832 k-points): 25 s on 4 vCPUs (AMD EPYC).", "Together these used 7.6 vCPU-minutes."]}}